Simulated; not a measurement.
{"formula": "La3BiSb2", "space_group": "Immm", "property": "band gap", "method": {"name": "HSE06, without phonons or spin–orbit coupling, but for the values that name the coupling", "program": "dft", "known_error": "In our tests HSE06 closed several narrow gaps, of up to 0.3 eV, and an optical one of 0.75 eV. A zero can also be false where the real crystal has a lower symmetry."}, "structure": {"cell": {"a": 4.64, "b": 6.563, "c": 13.922}, "sites": [["La", "2a", 0, 0, 0], ["La", "4i", 0, 0, 0.3307], ["Bi", "2d", 0.5, 0, 0.5], ["Sb", "4j", 0.5, 0, 0.166]], "relaxed_in": "r²SCAN+rVV10", "starting_structure": "a calculated one from the Alexandria database"}, "values": {"band_gap_eV": 0.0, "band_gap_with_spin_orbit_eV": 0.0}, "ground_state": {"method": "r²SCAN+rVV10", "program": "dft", "energy_above_hull_meV_per_atom": 1, "band_gap_eV": 0.0, "band_gap_with_spin_orbit_eV": 0.0, "magnetic_order": "none"}, "notes_on_the_results": {"notes": ["The valence and conduction bands overlap, by at least 0.38 eV.", "When HSE06 is made self-consistent with spin–orbit coupling, any gap is still under 0.05 eV.", "The remaining notes are on the crystal's structure and ground state.", "Spin–orbit coupling takes the ground state's density of states at the Fermi level from 0.08 to 0.12 per eV per atom."]}, "run_times": {"this_property": ["HSE06 single point (6 atoms, 72 k-points): 99 s on 16 vCPUs (AMD EPYC).", "HSE06+SOC single point (6 atoms, 72 k-points): 10 min on 16 vCPUs (AMD EPYC).", "Together these used 3.2 vCPU-hours."]}}